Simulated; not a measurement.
{"formula": "CdMn2I6", "space_group": "C2/m", "property": "refractive index and optical absorption", "method": {"name": "r²SCAN+U+rVV10 by independent particles, moved to HSE06's gap, without excitons, local fields, phonons or spin–orbit coupling", "program": "dft", "known_error": "We have no test on magnets, and in our tests on 54 other crystals with direct gaps over 1.2 eV, it missed the refractive index measured below the gap by 3% on average."}, "notes": ["In a magnet one shift for all transitions is crude, and those within an ion's own shell, which colour many such crystals, are missing. Its magnetic order, with its orbitals, has less symmetry than the given structure, and so adds to any difference between polarisations. Domains, or warmth, would average that part out. Local fields would lower the index and the absorption most for light polarised perpendicular to its layers. In our tests on four layered semiconductors, that index less the one within the layers was 0.2 to 0.6 too high, so a large birefringence may be half the real one, and a small one many times too small or of the wrong sign. If p, d or f levels of I form a band edge, spin–orbit coupling mixes them, which can brighten a weak or forbidden transition, though not one that parity forbids, and can shrink the spread between polarisations.", "Spin–orbit coupling, which is left out, narrows the band gap by an estimated 0.17 eV, and may move the onsets by as much.", "The onsets share the error of HSE06's gap. We have no test on such magnets, and in our tests on 44 magnetic insulators of 3d metals HSE06 missed the measured gap by 0.7 eV on average.", "The remaining notes are on the crystal's structure and ground state.", "In our tests on five chlorides and bromides, the gap in r²SCAN with a U was up to 1.5 eV too narrow.", "With spin–orbit coupling a gap in r²SCAN+U+rVV10 is usually too narrow, so it needn't be nearer the real one than the gap without.", "r²SCAN+U+rVV10 can choose the wrong magnetic order, or give one to a crystal that really has none."], "caution": "The crystal's structure or ground state is in some doubt; see the notes after the results.", "structure": {"cell": {"a": 14.203, "b": 4.357, "c": 11.461, "beta": 97.71}, "sites": [["Cd", "2a", 0, 0, 0], ["Mn", "4i", 0.288, 0, 0.2696], ["I", "4i", 0.096, 0, 0.2387], ["I", "4i", 0.1483, 0, 0.5994], ["I", "4i", 0.3652, 0, 0.0616]], "relaxed_in": "r²SCAN+U+rVV10 (U = 1.7 eV on Mn)", "starting_structure": "a calculated one from the Alexandria database"}, "values": {"refractive_index_at_long_wavelengths": 2.07, "electronic_permittivity": 4.3, "refractive_index_at_589_nm": 2.17, "refractive_index_at_589_nm_by_polarisation": {"along b": 2.13, "at 27° from a": 2.17, "at 35° from c": 2.19}, "birefringence_at_long_wavelengths": 0.045, "birefringence_at_589_nm": 0.06, "abbe_number": 15, "onset_of_direct_absorption_at_1_per_μm_eV": 3.4, "onset_above_band_gap_eV": 0.13, "onset_of_direct_absorption_at_10_per_μm_eV": 3.8, "direct_absorption_at_589_nm_per_μm": 0, "efficiency_of_an_ideal_solar_cell_0.5_μm_thick_by_direct_absorption_percent": 1.7}, "ground_state": {"method": "r²SCAN+U+rVV10", "program": "dft", "energy_above_hull_meV_per_atom": 81, "magnetic_order": "antiferromagnetic"}, "notes_on_the_results": {"notes": ["Every transition is moved up by 0.58 eV, which makes the least direct gap 3.30 eV, as in HSE06. The band gap in HSE06 is 3.28 eV, and without phonons nothing is absorbed between the two.", "The transition across r²SCAN+U+rVV10's least direct gap is forbidden or nearly so: its Kane energy 2|p|²/m is under 0.01 eV. The first transition at that point whose mean Kane energy is 1 eV or more lies 1.52 eV higher.", "Some polarisation reaches 1 per μm at 3.37 eV, and at 3.48 eV all of them do, a spread of 0.11 eV. The first polarisation lies at 8° from b and the last nearly perpendicular to the bc plane, 81° apart.", "Up to 10 eV, the mean ε₂, smoothed by 0.1 eV, has peaks of 4.9 at 5.5 eV and 6.3 at 7.4 eV.", "The remaining notes are on the crystal's structure and ground state.", "The ground state's band edges weren't searched for again with spin–orbit coupling, so its gap with that may be too wide."]}, "run_times": {"this_property": ["HSE06 single point with band energies (18 atoms, 12 k-points, bands at 10 k-points, spin-polarised): 1.8 min on 32 vCPUs (Intel Xeon).", "r²SCAN+U+rVV10 single point with independent-particle optics (18 atoms, 72 k-points, 290 bands, k·p interpolation between the k-points, spin-polarised): 5.3 min on 16 vCPUs (Intel Xeon).", "r²SCAN+U+rVV10 single point with independent-particle optics (18 atoms, 72 k-points, 1 k-point for the optics, 66 empty bands, spin-polarised): 99 s on 16 vCPUs (Intel Xeon).", "Together these used 2.8 vCPU-hours."]}}